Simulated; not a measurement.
{"formula": "Na8I3Br4", "space_group": "C2/m", "property": "magnetic ground state among collinear orders", "method": {"name": "r²SCAN+rVV10", "program": "dft", "known_error": "On oxides and halides that come out as metals without a U in our tests, it told rightly whether a magnet has a net moment or is an antiferromagnet in 25 of 44, and gave moments to 32 of 38 that have no magnetic order. Its competing phases and elements may have used any of our builds. Put on one zero, their energies agreed within 0.13 meV per atom in nine of ten, but about one magnetic run in fifty ended in another state."}, "notes": ["The values with spin–orbit coupling rest on a further run, with no atom moved and the spins started along c. All the others leave it out.", "The polarisation is averaged over about 0.1 eV.", "Without a U, r²SCAN+rVV10 can turn an insulating oxide or halide with moments into a metal.", "r²SCAN+rVV10 can give a metal moments that are too large, or that the real one lacks, and can choose the wrong order."], "caution": "Some of these results are doubtful; see the notes after them.", "values": {"magnetic_order": "ferromagnetic", "kind_of_order_is_decided_in_this_method": false, "net_moment_μB_per_formula_unit": 0.9, "magnetisation_T": 0.023, "spin_polarisation_at_fermi_level_percent": 45, "with_spin_orbit": {"net_spin_moment_μB_per_formula_unit": 0.96}, "without_it_on_the_same_k_points": {"net_spin_moment_μB_per_formula_unit": 0.96}, "list_of_orders": [{"order": "parallel spins", "energy_meV_per_magnetic_atom": 0}, {"order": "no moments", "energy_meV_per_magnetic_atom": 9.7}]}, "structure": {"cell": {"a": 12.231, "b": 12.257, "c": 8.643, "beta": 134.83}, "sites": [["Na", "4g", 0, 0.257, 0], ["Na", "4h", 0, 0.2507, 0.5], ["Na", "4i", 0.2563, 0, 0.0001], ["Na", "4i", 0.2579, 0, 0.5139], ["I", "2a", 0, 0, 0], ["I", "4f", 0.25, 0.25, 0.5], ["Br", "2b", 0, 0.5, 0], ["Br", "2d", 0, 0.5, 0.5], ["Br", "4e", 0.25, 0.25, 0]], "relaxed_in": "r²SCAN+rVV10", "starting_structure": "a calculated one from the Alexandria database"}, "ground_state": {"method": "r²SCAN+rVV10", "program": "dft", "energy_above_hull_meV_per_atom": 75}, "notes_on_the_results": {"notes": ["By their coarse meshes of k-points, the list's energies can be several meV off.", "The magnetic order is undecided, since no order with opposed spins was tried. The values are for parallel spins. The moment lies between the atoms.", "This is the lowest state found from two collinear starts. The list's distances and energies, per magnetic atom, are from rougher runs with fewer k-points, on the structure relaxed from parallel spins. With the two compared states relaxed and with the full k-points, the best other state lies 9.5 meV per magnetic atom higher. Most of the moment lies outside the spheres of the atoms that count as magnetic, so these energies aren't couplings between those atoms' spins. The atoms that count as magnetic here are 3/4 of the Na, all of the I and 3/4 of the Br.", "It isn't a half-metal: the majority spin has a gap of 1.04 eV, but the Fermi level lies 0.06 eV below it."]}}